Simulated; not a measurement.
{"title": "On amorphous ZrF₄, one Zr atom takes 3 hfac in exchange for the surface's halide", "sort": "ligand exchange", "process": "A model of a step in thermal atomic layer etching. Materials and reagents are varied systematically, so this pair needn't be a known or workable etch.", "surface": "amorphous ZrF₄. The reacting atom is one of the top Zr atoms, chosen for its low coordination. It starts with 6 F as neighbours, of which 1 F is terminal.", "notation": "Each energy is that of its equation's right side less the left, so it's negative where energy is released. What isn't in square brackets is a gas. hfac is hexafluoroacetylacetonate.", "series": [{"series": "On fluorides and fluorinated surfaces, a metal atom takes 3 hfac in exchange for the surface's halide", "what_changes": "the surface", "here": "amorphous ZrF₄"}, {"series": "On surfaces of ZrF₄, a metal atom takes 3 hfac in exchange for the surface's halide", "what_changes": "the face or the site", "here": "amorphous ZrF₄"}, {"series": "On amorphous ZrF₄, one Zr atom takes 3 of an anionic ligand in exchange for the surface's halide", "what_changes": "the ligand", "here": "hfac"}, {"series": "On amorphous ZrF₄, one Zr atom takes one hfac after another", "what_changes": "their number", "here": 3}], "method": {"slab": "The slab is the lowest of 16 melts that were quenched within about 25 ps by the learned potential PET-MAD with D3(BJ). Both its sides were relaxed in r²SCAN+rVV10 before its lowest atoms were held. For this record DFT relaxed all but the 29 held atoms of the slab's 105 (Zr₂₁F₈₄), in a periodic cell of 11.80 by 11.80 Å at 90° (1.39 nm²) that is 32.5 Å high.", "dft": "Plane-wave PAW DFT in our DFT code, with a cutoff of 570 eV (around which the plane waves fade out), the Γ point alone, Gaussian smearing of 0.02 eV and a dipole correction. Each gas is one molecule in a box, at the same cutoff. Structures were converged on r²SCAN+rVV10's own forces, to 0.03 eV/Å unless a doubt says otherwise, by our optimiser, in which a learned potential only chooses the next point. Each energy is then a single point with a search for lower electronic states, magnetic ones included. The values in HSE06-D3(BJ), rev-vdW-DF2, RPBE and ωB97M-V are such single points on r²SCAN+rVV10's structures, and not those methods' own minima or saddles. RPBE has no dispersion term, so can put a state that dispersion binds, as it does a large adsorbed molecule, far too high.", "search": "Each changed surface was searched with the potential PET-MAD-S 1.6, learned from r²SCAN without spin, with D3(BJ) added, in 480 to 624 relaxations from random starts, short hot dynamics, ligands placed anew and hops of anions. Only forms in which every ligand is whole and bonded to the reacting atom, and no other metal atom has moved by over 1.6 Å, were counted. Those counts include a deeper search, from new starts and with more moves of anions, for the surface with 2 hfac on its Zr atom and 2 F fewer, the surface with 3 hfac on its Zr atom and 3 F fewer and the surface without its Zr atom and 4 F. Molecules' shapes and spins were searched with the learned potential OrbMol-v2. DFT relaxed the lowest one or few of each, and its own lowest is given. A lower form may exist."}, "known_errors": ["This sort missed our check against the temperatures at which chlorosilanes and TiCl₄ begin to etch fluoride powders, which tests only an order. Over 17 cases, the energy of an atom's whole removal from one flat face in r²SCAN+rVV10 put 28 of 38 like pairs (74%) in the measured order, where the mark was 75% and chance gives 50%. Those cases rest on seven slabs, and no other ligand or sort of surface was tested.", "Those repeats were made without any deeper search. On halides, slabs with 1.5 to 2.1 times the atoms changed 12 cases' energies by 0.076 eV on average (2.1% of their mean size), and by at most 0.22. VASP, on the same structures and where it found the same total moments, changed 26 cases' energies by 0.035 eV on average (1.3% of their mean size), and by at most 0.18. A finer k-mesh changed 24 cases' energies by 0.007 eV on average (0.2% of their mean size), and by at most 0.08.", "With two or more ligands on the atom, one search alone can miss a far lower form. ", "Molecules and crystals passed our check of the changes between like cases, against measured or tabulated enthalpies, which include the vibrations that these energies lack. r²SCAN+rVV10's mean errors, with their shares of the enthalpies' mean size, were 0.17 eV (5%) for 19 sublimations of halides, 0.10 eV (9%) for 13 gaseous dimers and adducts, 0.31 eV (33%) for 9 gas reactions that each exchange two to four F for Cl (half of it from InF₃ alone) and 0.33 eV (35%) for 4 reactions that form gaseous acetylacetonates. In the first two groups its values mostly lie above the enthalpies. On r²SCAN+rVV10's structures the four shares were 4, 8, 50 and 52% in HSE06-D3(BJ); 11, 10, 39 and 46% in rev-vdW-DF2; 43, 42, 41 and 53% in RPBE; 4, 5, 35 and 24% in ωB97M-V.", "Energies are electronic ones, extrapolated to no smearing, with no zero-point, thermal or entropy terms and no spin–orbit coupling. They hold for this slab and coverage, and the slab's size wasn't varied for this case.", "These are differences between minima. No barrier was calculated, nor any decomposition of the ligands, and each gas is the one written molecule, though some would condense or form larger ones."], "doubts": ["An amorphous surface has many unlike sites, and this is one site of one small model.", "Some of these results are doubtful; see the notes after them."], "values": [{"quantity": "energy to take up the last ligand from its acid", "definition": "[the surface with 2 hfac on its Zr atom and 2 F fewer] + Hhfac → [the surface with 3 hfac on its Zr atom and 3 F fewer] + HF", "eV": {"r²SCAN+rVV10": 0.48, "HSE06-D3(BJ)": 1.01, "rev-vdW-DF2": 0.9, "RPBE": 2.95, "ωB97M-V": 0.45}, "agreement": "The 4 methods with dispersion agree on the sign, and span 0.56 eV, or 117% of r²SCAN+rVV10's value. RPBE, without dispersion, has the same sign as r²SCAN+rVV10."}, {"quantity": "energy for the atom to leave with its ligands", "definition": "[the surface with 3 hfac on its Zr atom and 3 F fewer] → [the surface without its Zr atom and 4 F] + ZrF(hfac)₃", "eV": {"r²SCAN+rVV10": 2.86, "HSE06-D3(BJ)": 1.89, "rev-vdW-DF2": 1.61, "ωB97M-V": 2.86}}, {"quantity": "energy for the atom to leave as its plain halide", "definition": "[the starting surface] → [the surface without its Zr atom and 4 F] + ZrF₄", "eV": {"r²SCAN+rVV10": 2.97, "HSE06-D3(BJ)": 2.73, "rev-vdW-DF2": 2.39, "ωB97M-V": 2.97}}, {"quantity": "energy of the whole removal from this site", "definition": "[the starting surface] + 3 Hhfac → [the surface without its Zr atom and 4 F] + ZrF(hfac)₃ + 3 HF", "eV": {"r²SCAN+rVV10": 2.46, "HSE06-D3(BJ)": 2.36, "rev-vdW-DF2": 2.2, "ωB97M-V": 2.34}}], "notes": ["In the search for the surface with 3 hfac on its Zr atom and 3 F fewer, the learned potential met a form 0.63 eV below its own lowest, in which a ligand was no longer bonded to the reacting atom, and which DFT didn't calculate. That form was passed over, so the state may be metastable."], "states": {"about": "All of these are r²SCAN+rVV10's, unless a key names another method. An atom's number is its place in the cell, and a bonded neighbour is any atom within about 1.3 times the sum of the covalent radii. A slab's gap and edges are those of the whole thin slab at its k-points, surface states and underside included, so they aren't the material's own. Where a molecule has no bound empty level, its LUMO is a state of its box. The dipole is the whole cell's, and is positive where its positive end is on top. Numbers differ from state to state. Positions are those of the reacting atom, its ligands and their bonded neighbours, or of the atoms around a vacancy, with the vacuum along +z.", "each": [{"state": "the starting surface", "formula": "Zr₂₁F₈₄", "bonded_neighbours_Å": {"Zr91": "F26 1.87, F61 2.02, F31 2.03, F56 2.04, F35 2.05, F71 2.12"}, "bonds_that_tie_it_to_the_surface_Å": {"Zr91": [2.02, 2.03, 2.04, 2.05, 2.12]}, "bader_charges_e": {"Zr91": 2.89}, "gap_eV": {"r²SCAN+rVV10": 5.57, "HSE06-D3(BJ)": 7.06}, "band_edges_from_the_vacuum_eV": {"r²SCAN+rVV10": {"highest_filled": -10.66, "lowest_empty": -5.09}, "HSE06-D3(BJ)": {"highest_filled": -11.84, "lowest_empty": -4.78}}, "dipole_e_Å": -0.31, "positions_Å": "F26 0.28 5.49 17.56; F31 -1.58 5.10 15.17; F35 2.39 5.20 15.39; F56 0.40 7.38 15.39; F61 0.55 3.36 15.47; F71 0.56 5.50 13.59; Zr91 0.37 5.36 15.69"}, {"state": "the surface with 2 hfac on its Zr atom and 2 F fewer", "formula": "Zr₂₁C₁₀H₂O₄F₉₄", "other_starts_relaxed_by_dft_lie_higher_by_eV": [0.0, 0.13, 0.31], "bonded_neighbours_Å": {"Zr89": "F69 2.09, F29 2.10, F33 2.13, F54 2.15, F59 2.25, O118 2.11, O116 2.13, O130 2.17"}, "bonds_that_tie_it_to_the_surface_Å": {"Zr89": [2.09, 2.1, 2.13, 2.15, 2.25]}, "ligands'_bonds_to_metal_atoms_Å": ["hfac: O104–Zr103 2.06, O116–Zr89 2.13", "hfac: O118–Zr89 2.11, O130–Zr89 2.17"], "rise_from_its_starting_place_Å": -0.04, "bader_charges_e": {"Zr89": 2.89, "O104": -1.22, "O116": -1.23, "O118": -1.2, "O130": -1.2, "sum over the ligands": -1.27}, "gap_eV": {"r²SCAN+rVV10": 2.85, "HSE06-D3(BJ)": 3.69}, "dipole_e_Å": 0.68}, {"state": "the surface with 3 hfac on its Zr atom and 3 F fewer", "formula": "Zr₂₁C₁₅H₃O₆F₉₉", "other_starts_relaxed_by_dft_lie_higher_by_eV": [0.41, 0.42, 0.42, 0.43, 0.64, 0.87], "bonded_neighbours_Å": {"Zr88": "F59 2.09, F68 2.12, F30 2.14, F34 2.19, O117 2.12, O143 2.14, O129 2.17, O103 2.32"}, "bonds_that_tie_it_to_the_surface_Å": {"Zr88": [2.09, 2.12, 2.14, 2.19]}, "ligands'_bonds_to_metal_atoms_Å": ["hfac: O103–Zr88 2.32, O115–Zr96 2.03", "hfac: O117–Zr88 2.12, O129–Zr88 2.17", "hfac: O131–Zr102 2.11, O143–Zr88 2.14"], "rise_from_its_starting_place_Å": 0.09, "bader_charges_e": {"Zr88": 2.87, "O103": -1.2, "O115": -1.23, "O117": -1.21, "O129": -1.19, "O131": -1.23, "O143": -1.23, "sum over the ligands": -1.96}, "gap_eV": {"r²SCAN+rVV10": 2.94, "HSE06-D3(BJ)": 3.78}, "band_edges_from_the_vacuum_eV": {"r²SCAN+rVV10": {"highest_filled": -7.42, "lowest_empty": -4.48}, "HSE06-D3(BJ)": {"highest_filled": -7.94, "lowest_empty": -4.16}}, "dipole_e_Å": 0.97}, {"state": "Hhfac", "formula": "C₅H₂O₂F₆", "bonded_neighbours_Å": {"H1": "O14 1.01"}, "bader_charges_e": {"H1": 0.65, "O14": -1.16}}, {"state": "HF", "formula": "HF", "bonded_neighbours_Å": {"H1": "F2 0.92"}, "bader_charges_e": {"H1": 0.72, "F2": -0.72}}, {"state": "the surface without its Zr atom and 4 F", "formula": "Zr₂₀F₈₀", "other_starts_relaxed_by_dft_lie_higher_by_eV": [0.04, 0.15, 0.18, 0.2], "bonded_neighbours_Å": {"F26": "Zr81 1.88", "F67": "Zr86 2.07, Zr82 2.27", "Zr81": "F26 1.88, F5 2.03, F22 2.06, F23 2.13, F55 2.13, F24 2.14, F15 2.39", "Zr82": "8 F at 1.87 to 2.27", "Zr86": "8 F at 2.04 to 2.71", "F34": "Zr90 1.88", "Zr100": "F20 1.88, F30 1.91, F47 2.07, F39 2.08, F45 2.10, F68 2.21", "Zr91": "F40 1.86, F33 2.06, F15 2.08, F19 2.12, F18 2.14, F1 2.26, F58 2.27"}, "gap_eV": {"r²SCAN+rVV10": 5.75, "HSE06-D3(BJ)": 7.24}, "dipole_e_Å": -0.05, "positions_Å": "F26 10.08 4.78 15.34; F34 16.35 15.96 15.55; F67 12.20 6.80 13.77; Zr81 9.21 3.91 13.92; Zr82 11.97 9.03 14.14; Zr86 11.76 6.28 11.81; Zr91 7.92 8.02 14.15; Zr100 13.15 12.91 14.83"}, {"state": "ZrF(hfac)₃", "formula": "ZrC₁₅H₃O₆F₁₉", "other_starts_relaxed_by_dft_lie_higher_by_eV": [0.1], "bonded_neighbours_Å": {"Zr1": "F2 1.90, O15 2.15, O43 2.15, O17 2.15, O29 2.20, O31 2.20, O3 2.20"}, "bader_charges_e": {"Zr1": 2.76, "F2": -0.67, "O3": -1.22, "O15": -1.2, "O17": -1.2, "O29": -1.22, "O31": -1.22, "O43": -1.2}, "homo_lumo_gap_eV": {"r²SCAN+rVV10": 3.24, "HSE06-D3(BJ)": 4.08}, "positions_Å": "Zr1 10.40 11.60 11.39; F2 9.70 13.21 12.12; O3 11.39 11.11 9.50; C4 10.95 10.79 8.36; C5 12.00 10.17 7.44; F6 12.50 9.07 8.01; F7 11.51 9.85 6.24; F8 13.01 11.03 7.26; C9 9.64 10.97 7.91; C10 8.71 11.60 8.73; C11 7.30 11.88 8.20; F12 7.13 11.44 6.95; F13 7.04 13.19 8.23; F14 6.40 11.26 8.98; O15 8.90 12.02 9.91; H16 9.37 10.67 6.91; O17 12.19 12.80 11.36; C18 13.42 12.52 11.26; C19 14.29 13.73 10.88; F20 15.59 13.41 10.81; F21 13.91 14.20 9.69; F22 14.14 14.70 11.78; C23 14.01 11.28 11.47; C24 13.22 10.21 11.88; C25 13.87 8.86 12.19; F26 13.35 7.91 11.40; F27 13.63 8.52 13.46; F28 15.20 8.87 12.01; O29 11.98 10.21 12.05; H30 15.07 11.17 11.37; O31 9.52 9.65 10.91; C32 9.31 8.62 11.60; C33 9.01 7.37 10.76; F34 10.03 7.13 9.92; F35 7.91 7.58 10.02; F36 8.81 6.28 11.50; C37 9.32 8.54 12.99; C38 9.52 9.69 13.74; C39 9.45 9.61 15.27; F40 8.51 10.43 15.73; F41 9.19 8.38 15.71; F42 10.63 10.00 15.79; O43 9.74 10.85 13.30; H44 9.12 7.60 13.48"}, {"state": "ZrF₄", "formula": "ZrF₄", "bonded_neighbours_Å": {"Zr1": "F5 1.90, F3 1.90, F2 1.90, F4 1.90"}, "bader_charges_e": {"Zr1": 2.75, "F5": -0.69}}]}, "notes_on_the_results": {"doubts": ["In the surface with 2 hfac on its Zr atom and 2 F fewer the ligands come within 2.6 Å of their periodic images, so its energy is that of a crowded layer.", "In the surface with 3 hfac on its Zr atom and 3 F fewer the ligands come within 2.7 Å of their periodic images, so its energy is that of a crowded layer."]}, "run_times": ["r²SCAN+rVV10 relaxation in our DFT code, with the learned potential PET-MAD choosing the steps, 22 runs (100 to 144 atoms): 66 to 453 s each on 16 vCPUs (AMD EPYC, Intel Xeon).", "r²SCAN+rVV10 single point in our DFT code, with a search for lower electronic states, 22 runs (100 to 144 atoms): 83 to 854 s each on 16 vCPUs (AMD EPYC, Intel Xeon).", "search for low forms with the learned potential PET-MAD and D3(BJ), 10 runs (100 to 144 atoms): 1,504 to 8,438 s each on 16 vCPUs (AMD EPYC, Intel Xeon).", "rev-vdW-DF2 single point in our DFT code, with a search for lower electronic states, 5 runs (100 to 144 atoms): 82 to 162 s each on 16 vCPUs (AMD EPYC, Intel Xeon, Intel Xeon 6975P-C).", "RPBE single point in our DFT code, with a search for lower electronic states, 5 runs (100 to 144 atoms): 38 to 117 s each on 16 vCPUs (AMD EPYC, Intel Xeon).", "HSE06-D3(BJ) single point in our DFT code, with a search for lower electronic states, 5 runs (100 to 144 atoms): 17 to 29 s each on one H100.", "ωB97M-V single point in our DFT code, with a search for lower electronic states, 5 runs (100 to 144 atoms): 43 to 83 s each on one H100.", "search for a molecule's low forms with the learned potential OrbMol-v2, 4 runs (2 to 44 atoms): 13 to 651 s each on 8 vCPUs (AMD EPYC, Intel Xeon).", "r²SCAN+rVV10 relaxation of a molecule in our DFT code, with the learned potential OrbMol-v2 choosing the steps, 5 runs (2 to 44 atoms): 12 to 122 s each on 16 vCPUs (AMD EPYC).", "r²SCAN+rVV10 single point of a molecule in our DFT code, with a search for lower electronic states, 3 runs (15 to 44 atoms): 29 to 102 s each on 16 vCPUs (AMD EPYC).", "rev-vdW-DF2 single point of a molecule in our DFT code, with a search for lower electronic states, 2 runs (15 to 44 atoms): 20 to 68 s each on 16 vCPUs (AMD EPYC).", "RPBE single point of a molecule in our DFT code, with a search for lower electronic states, 2 runs (15 to 44 atoms): 13 to 31 s each on 16 vCPUs (AMD EPYC).", "HSE06-D3(BJ) single point of a molecule in our DFT code, with a search for lower electronic states, 3 runs (5 to 44 atoms): 12 to 19 s each on one H200.", "ωB97M-V single point of a molecule in our DFT code, with a search for lower electronic states, 3 runs (5 to 44 atoms): 14 to 46 s each on one H200.", "r²SCAN+rVV10 single point of a molecule in our DFT code, with a search for lower electronic states, 2 runs (2 to 5 atoms): 32 to 44 s each on 8 vCPUs (AMD EPYC).", "rev-vdW-DF2 single point of a molecule in our DFT code, with a search for lower electronic states, 2 runs (2 to 5 atoms): 18 to 20 s each on 8 vCPUs (AMD EPYC).", "RPBE single point of a molecule in our DFT code, with a search for lower electronic states, 2 runs (2 to 5 atoms): 9 to 12 s each on 8 vCPUs (AMD EPYC).", "HSE06-D3(BJ) single point of a molecule in our DFT code, with a search for lower electronic states (2 atoms): 19 s on 8 vCPUs (AMD EPYC).", "ωB97M-V single point of a molecule in our DFT code, with a search for lower electronic states (2 atoms): 66 s on 8 vCPUs (AMD EPYC)."]}